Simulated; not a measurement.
{"what": "the O 1s, Zn 2p and In 3d XPS lines at a defect", "defect": "a vacancy of O", "passivant": "2 H", "place": "6.6 Å into the amorphous InGaZnO₄ from interface 2, amorphous InGaZnO₄ over amorphous Al₂O₃", "stack": "amorphous Al₂O₃ on amorphous InGaZnO₄", "model": "The clean cell has 270 atoms and is 11.0 × 11.0 Å in the plane. It repeats 14 Å of amorphous InGaZnO₄ and 11 Å of amorphous Al₂O₃, with no vacuum. The periodic stack has 14 Å of amorphous InGaZnO₄ and 11 Å of amorphous Al₂O₃, with two abrupt interfaces and no hydrogen. Both glasses were melted and quenched together, with walls to keep their cations from mixing, on the learned potential NEP89, and then annealed on the learned potential PET-MAD, while a restraint kept the layers from polarising along the normal. This one was chosen from 8 that r²SCAN relaxed, by their energies, gaps, built-in fields and odd coordinations. r²SCAN aged it by keeping whichever of 630 local disturbances lowered it, and relaxed its atoms and its period at a fixed area. The disorder of so small a cell leaves a built-in field of about 0.4 V/nm in the amorphous InGaZnO₄, in r²SCAN. It is one model of many possible local structures.", "method": "XPS binding energies by ΔSCF in VASP 6.6.1, with plane waves to 420 eV and PAW potentials, in the screened hybrid HSE06, the meta-GGA r²SCAN and the GGA PBEsol, each self-consistent. A binding energy is the total energy with one core electron taken from one atom, less the ground state's, with the atoms held. The valence electrons relax about the hole. The hole is spherical and has no spin, and the other core electrons are frozen, so there are no multiplets, spin–orbit splittings, satellites or widths. The structures were relaxed beforehand in our DFT code's HSE06. The runs have the one k-point (¼, ¼, ¼). The electron leaves the cell, and the hole's periodic images are removed by this study's own solution of Komsa and Pasquarello's model, with the layers' calculated optical permittivities. That leaves a lone hole at its nearest interface, with the thick layer on each side going on for ever, and with any layer of under 8.5 Å between them as it is. No layer has free carriers. The defect has the lowest form that a search found near its site, from starts that were built by rule or proposed by learned potentials. It's named as it was built, and its bonds show what it became. Only a few of the added and near atoms have a hole. Most near ones were picked for a bond to an added atom or for the largest change of their potential in our DFT code, so they aren't typical. Each charge has the spin that a search for lower electronic states found in our DFT code, and keeps it with the hole. Of the charges that stayed at the defect, those given are up to three that HSE06 has lowest as the Fermi level crosses the upper half of the gap of amorphous InGaZnO₄, with the one at its top, and the neutral one of a bare O vacancy. None under −4 was tried, and those over +4 only for some impurities and added protons. The defect's own images are removed by that model too, with static permittivities, and its cell is lined up with the clean stack at the far atoms. The PAW files are Al_GW, Ga_d, H, In_d, O and Zn. VASP's warning from BRMIX comes once, as a charged cell's run starts from neutral atoms' densities, and is harmless there. Where mixing didn't settle, a run went on by direct minimisation, and any error from FEXCP is that first try's.", "known_errors": "Against measurements, this study's HSE06 values (r²SCAN's at metals) were off on average by 0.32 eV (28.4%) in 55 shifts of atoms at interfaces or defects (with the right sign in 50 of the 51 of 0.3 eV or more), 0.33 eV (12.1%) in 16 shifts between layers (with the right sign in 16 of the 16 of 0.3 eV or more) and 0.42 eV (42% of a typical shift of 1 eV) in 38 lines counted from another element's or from a metal's Fermi level. Our marks are 25% with nine right signs in ten for each of the first two groups, and 0.5 eV for the third. By those, the first misses. Without GeO₂'s values, whose miss led us to change Ge's PAW file, the first group was 0.29 eV (26.6%) off, and the first misses. 49 more measured values have no calculated one. A measured peak's assignment to a bonding is itself often inferred, and some were measured on another shell, as Ga's and Ge's 3d. Of the shifts in the first two groups, O's 12 were 0.50 eV (32.1%) off; In's 2 were 0.20 eV (41%) off, too small. As a test of the frozen core, HSE06's shifts between gas molecules were set against all-electron ΔSCF in PySCF: O 1s was, on average over 15 shifts, 0.02 eV (1%) off; Zn 2p was, on average over 2 shifts, 0.07 eV (5%) too small; In 3d was, in one shift, within 0.01 eV (1%). In r²SCAN, a cell of twice the area moved six shifts in three clean stacks by up to 0.04 eV (4% of a shift of 1 eV), and a 4 × 4 mesh of k-points by up to 0.01. A shift between two layers includes this model's interface dipole. Its error can only be judged from the band offsets, which have the functional's own error too. In our DFT code's HSE06 its barrier for holes from amorphous InGaZnO₄ into amorphous Al₂O₃, as a mean over its interfaces, is 1.21 eV (127%) under one laboratory's measurement, and has the opposite sign, so which side's band edge is the higher is probably wrong here. Over this study's defects the size checks average 0.02, 0.03 and 0.07 eV at charges 0, ±1 and ±2 (about 9, 3 and 6% of the initial-state changes), though far-reaching forms have none. At ±3 and ±4, where few have one, the correction for the defect's images averages 0.4 eV (25%). No higher charge has one, so those are the least sure. ", "notes": ["With the defect in charge +4, the passivant has left the vacancy's neighbours, and bonds only to O263 and O243; 22 bonds beyond the defect's own atoms have formed or broken, so the changes include a rearrangement of the stack; the far atoms' levels scatter by up to 0.18 eV about the model of its charge (18% of a shift of 1 eV), so the correction and line-up that all its values share are less sure.", "With the defect in charge +2, Zn60 lies 1.9 Å from its own site in the clean stack; 7 bonds beyond the defect's own atoms have formed or broken, so the changes include a rearrangement of the stack."], "conventions": "A shift is positive where the binding energy is higher, and counts from a layer's mean line in the clean stack: O 1s, Zn 2p and In 3d from that of the amorphous InGaZnO₄ and O 1s from that of the amorphous Al₂O₃. A mean line is that of the layer's regular inner atoms, with their mean initial state and the mean screening of up to three of them. A shift's initial-state part is that of the core's Kohn–Sham level in the ground state, and its final-state part is the rest, which comes from how the hole is screened. Where both layers have an element, each atom's shift counts from the layer in which it lies. No shift between the two layers is given, since this model's interface dipole is probably far from a real stack's. Each binding energy is calculated as a difference from the same line in a gas, and put on an absolute scale by the measured O 1s at 539.9 eV in H₂O (as given in Huang, J. Chem. Theory Comput., 20, 7990, 2024) and Zn 2p₃/₂ at 1029.1 eV in Zn (as given in J. Chem. Phys., 68, 696, 1978). A shift uses no measured value. The valence edge of amorphous InGaZnO₄ is its bulk's, at the layer's middle in the clean stack, in each functional's own bands, and a crystal's includes spin–orbit coupling. Its distance from this cell's last filled level is our DFT code's, with r²SCAN's for PBEsol. A measurement from the Fermi level is higher by that level's height over the edge. An IAO charge is an atom's charge in our DFT code's intrinsic atomic orbitals, in HSE06, without the hole. Atoms keep their numbers in the clean stack. A depth counts from the plane that divides two layers, which an interface's own atoms can lie on either side of. Interface 1 is amorphous InGaZnO₄ under amorphous Al₂O₃. Interface 2 is amorphous InGaZnO₄ over amorphous Al₂O₃. Added atoms follow the last. A change is an atom's binding energy with the defect, less its own in the clean stack. Places in Å count from the defect's centre, with z across the layers. In the model of the images the defect is three Gaussian charges of either sign, at that centre and 4 Å above and below it, which add up to its own and are fitted to the far atoms' levels.", "mean_lines_of_the_clean_stack": [{"line": "In 3d", "layer": "amorphous InGaZnO₄", "inner_atoms": 13, "of_which_a_hole_counts_in_the_mean": 3, "shift_eV": "the zero", "In 3d binding energy from the valence edge of amorphous InGaZnO₄, less that of gaseous InCl₃ from the vacuum, eV": {"HSE06": -11.09, "r²SCAN": -10.32, "PBEsol": -10.08}, "standard_deviation_of_their_initial_state_shifts_in_PBEsol_eV": 0.17, "slope_of_the_layer's_initial_state_shifts_along_z_in_PBEsol_eV_per_nm": -0.08, "part of the line that is screening by the other layers, in the continuum model, eV": 0.02}, {"line": "Zn 2p", "layer": "amorphous InGaZnO₄", "inner_atoms": 12, "of_which_a_hole_counts_in_the_mean": 3, "shift_eV": "the zero", "Zn 2p₃/₂ binding energy from the valence edge of amorphous InGaZnO₄, eV": {"HSE06": 1019.09, "r²SCAN": 1019.77, "PBEsol": 1019.91}, "standard_deviation_of_their_initial_state_shifts_in_PBEsol_eV": 0.21, "slope_of_the_layer's_initial_state_shifts_along_z_in_PBEsol_eV_per_nm": -0.08, "part of the line that is screening by the other layers, in the continuum model, eV": 0.03}, {"line": "O 1s", "layer": "amorphous InGaZnO₄", "inner_atoms": 45, "of_which_a_hole_counts_in_the_mean": 3, "shift_eV": "the zero", "O 1s binding energy from the valence edge of amorphous InGaZnO₄, eV": {"HSE06": 527.74, "r²SCAN": 528.57, "PBEsol": 528.93}, "standard_deviation_of_their_initial_state_shifts_in_PBEsol_eV": 0.34, "slope_of_the_layer's_initial_state_shifts_along_z_in_PBEsol_eV_per_nm": -0.08, "part of the line that is screening by the other layers, in the continuum model, eV": 0.02}, {"line": "O 1s", "layer": "amorphous Al₂O₃", "inner_atoms": 40, "of_which_a_hole_counts_in_the_mean": 3, "shift_eV": "the zero", "standard_deviation_of_their_initial_state_shifts_in_PBEsol_eV": 0.42, "slope_of_the_layer's_initial_state_shifts_along_z_in_PBEsol_eV_per_nm": 0.22, "part of the line that is screening by the other layers, in the continuum model, eV": -0.05}], "the_same_atoms_in_the_clean_stack": [{"atom": "O263", "place": "6.9 Å into the amorphous InGaZnO₄ from interface 1", "bonds_angstrom": {"Ga10": 1.918, "Zn60": 2.102, "In24": 2.146, "In29": 2.291}, "iao_charge": -0.92, "O 1s shift, eV": {"HSE06": -0.06, "r²SCAN": -0.06, "PBEsol": -0.08}, "parts_of_PBEsol's_shift_eV": {"initial_state": -0.08, "final_state": 0.0}}, {"atom": "O140", "place": "7.0 Å into the amorphous InGaZnO₄ from interface 1", "bonds_angstrom": {"Zn60": 2.028, "Zn57": 2.08, "In30": 2.106, "In23": 2.143}, "iao_charge": -1.05, "O 1s shift, eV": {"HSE06": -0.35, "r²SCAN": -0.34, "PBEsol": -0.3}, "parts_of_PBEsol's_shift_eV": {"initial_state": -0.25, "final_state": -0.05}}, {"atom": "Zn60", "place": "7.1 Å into the amorphous InGaZnO₄ from interface 1", "bonds_angstrom": {"O140": 2.028, "O95": 2.034, "O129": 2.098, "O263": 2.102, "O68": 2.297}, "iao_charge": 1.52, "Zn 2p shift, eV": {"HSE06": 0.34, "r²SCAN": 0.33, "PBEsol": 0.25}, "parts_of_PBEsol's_shift_eV": {"initial_state": 0.15, "final_state": 0.1}}, {"atom": "In23", "place": "6.4 Å into the amorphous InGaZnO₄ from interface 2", "bonds_angstrom": {"O258": 2.074, "O140": 2.143, "O127": 2.175, "O227": 2.182, "O95": 2.19}, "iao_charge": 1.16, "In 3d shift, eV": {"HSE06": 0.06, "r²SCAN": 0.07, "PBEsol": 0.05}, "parts_of_PBEsol's_shift_eV": {"initial_state": 0.04, "final_state": 0.01}}], "with_the_defect": [{"charge": "+4", "net_spin_moment_mu_B": 0, "Fermi levels at which our DFT code's HSE06 has it lowest of the charges that stayed at the defect, in eV over the valence edge of amorphous InGaZnO₄ where that layer comes nearest, in a gap of 2.62 eV": [0.0, 2.04], "place": "6.3 Å into the amorphous InGaZnO₄ from interface 2", "new_bonds_angstrom": {"Ga10–O74": 1.94, "Ga13–O140": 1.99, "Ga16–O88": 1.9, "Ga19–O116": 2.04, "In21–O72": 2.33, "In23–O232": 2.19, "In39–O117": 2.16, "Zn57–O247": 2.1, "Zn58–O257": 2.12, "O124–Al155": 2.03, "Al187–O249": 1.91, "O243–H272": 0.98, "O263–H271": 0.97}, "broken_bonds_angstrom": {"Ga10–O263": 2.96, "Ga16–O238": 2.62, "In22–O65": 2.96, "In25–O117": 2.84, "In30–O140": 2.56, "In36–O242": 2.57, "In39–O72": 3.07, "Zn50–O243": 2.81, "Zn57–O140": 3.59, "Zn58–O243": 2.9, "O88–Al155": 3.31, "O97–Al187": 2.53, "Al159–O249": 2.32}, "atoms_with_a_hole": [{"atom": "O263", "which": "bonded to the added H", "place": "7.0 Å into the amorphous InGaZnO₄ from interface 2", "bonds_angstrom": {"H271": 0.967, "Zn60": 2.042, "In24": 2.269, "In29": 2.361}, "iao_charge": -0.86, "O 1s shift, eV": {"HSE06": 2.49, "r²SCAN": 2.45, "PBEsol": 2.21}, "parts_of_PBEsol's_shift_eV": {"initial_state": 1.59, "final_state": 0.62}, "change_eV": {"HSE06": 2.55, "r²SCAN": 2.51, "PBEsol": 2.29}, "parts_of_PBEsol's_change_eV": {"initial_state": 1.66, "final_state": 0.63}}, {"atom": "O140", "which": "2.8 Å from the defect's centre", "place": "6.6 Å into the amorphous InGaZnO₄ from interface 1", "bonds_angstrom": {"Zn60": 1.939, "Ga13": 1.988, "In23": 2.104}, "bond_angles_degrees": [93, 97, 125], "iao_charge": -0.93, "O 1s shift, eV": {"HSE06": 1.16, "r²SCAN": 1.12, "PBEsol": 1.06}, "parts_of_PBEsol's_shift_eV": {"initial_state": 1.16, "final_state": -0.1}, "change_eV": {"HSE06": 1.51, "r²SCAN": 1.47, "PBEsol": 1.36}, "parts_of_PBEsol's_change_eV": {"initial_state": 1.42, "final_state": -0.06}}, {"atom": "Zn60", "which": "3.0 Å from the defect's centre", "place": "6.7 Å into the amorphous InGaZnO₄ from interface 1", "bonds_angstrom": {"O140": 1.939, "O68": 1.997, "O129": 2.017, "O263": 2.042}, "iao_charge": 1.51, "Zn 2p shift, eV": {"HSE06": 1.52, "r²SCAN": 1.49, "PBEsol": 1.36}, "parts_of_PBEsol's_shift_eV": {"initial_state": 1.39, "final_state": -0.03}, "change_eV": {"HSE06": 1.18, "r²SCAN": 1.15, "PBEsol": 1.11}, "parts_of_PBEsol's_change_eV": {"initial_state": 1.23, "final_state": -0.12}}, {"atom": "In23", "which": "2.7 Å from the defect's centre", "place": "6.1 Å into the amorphous InGaZnO₄ from interface 2", "bonds_angstrom": {"O258": 2.068, "O140": 2.104, "O227": 2.131, "O127": 2.157, "O232": 2.187}, "iao_charge": 1.23, "In 3d shift, eV": {"HSE06": 1.14, "r²SCAN": 1.08, "PBEsol": 1.02}, "parts_of_PBEsol's_shift_eV": {"initial_state": 1.03, "final_state": -0.01}, "change_eV": {"HSE06": 1.08, "r²SCAN": 1.01, "PBEsol": 0.97}, "parts_of_PBEsol's_change_eV": {"initial_state": 0.99, "final_state": -0.02}}], "near_atoms_angstrom": {"Ga17": [1.28, 0.23, -1.26], "O64": [1.59, -1.28, -0.36], "O258": [-0.26, 1.89, 0.92], "H272": [1.05, 2.05, -0.13], "O238": [-0.22, 0.71, -2.26], "H271": [-0.36, -2.35, -0.19], "Ga13": [-0.61, 0.56, 2.26], "O245": [1.09, -0.22, 2.36], "In23": [-2.0, 1.79, -0.2], "O243": [1.73, 1.96, -0.84], "O263": [-0.57, -2.59, 0.72], "O140": [-2.38, 0.41, 1.35], "Zn60": [-2.24, -1.51, 1.21], "In29": [1.62, -2.22, 1.52], "O126": [-1.79, -1.8, -2.06], "Zn50": [0.84, 3.49, 1.34], "O75": [2.62, 2.47, 1.57], "In33": [3.57, 3.0, -0.25], "O195": [0.29, 4.72, -0.06], "O91": [-1.81, -4.35, -1.05], "In24": [-0.94, -4.83, 0.74]}, "PBEsol's initial-state changes of the near atoms' lines, with no hole, eV": {"Ga17 2p": 0.93, "O64 1s": 1.02, "O258 1s": 1.19, "O238 1s": 0.51, "Ga13 2p": 1.1, "O245 1s": 0.86, "In23 3d": 0.99, "O243 1s": 1.49, "O263 1s": 1.66, "O140 1s": 1.42, "Zn60 2p": 1.23, "In29 3d": 0.81, "O126 1s": 0.78, "Zn50 2p": 1.21, "O75 1s": 0.93, "In33 3d": 0.75, "O195 1s": 0.82, "O91 1s": 0.67, "In24 3d": 0.78}}, {"charge": "+2", "net_spin_moment_mu_B": 0, "Fermi levels at which our DFT code's HSE06 has it lowest of the charges that stayed at the defect, in eV over the valence edge of amorphous InGaZnO₄ where that layer comes nearest, in a gap of 2.62 eV": [2.05, 2.62], "place": "6.8 Å into the amorphous InGaZnO₄ from interface 2", "new_bonds_angstrom": {"Ga17–O242": 1.92, "In23–H272": 1.92, "Zn57–O247": 2.13, "Zn60–O64": 1.97, "Zn60–O126": 2.03, "Zn60–H272": 1.63, "O82–Al176": 2.15, "O140–H271": 0.97}, "broken_bonds_angstrom": {"Ga17–O238": 2.85, "In22–O64": 2.59, "In30–O242": 4.13, "In31–O206": 2.64, "Zn57–O242": 2.35, "Zn60–O68": 3.77, "Zn60–O129": 3.45, "Zn60–O140": 4.2, "O82–Al149": 2.72}, "atoms_with_a_hole": [{"atom": "O263", "which": "3.2 Å from the defect's centre", "place": "7.0 Å into the amorphous InGaZnO₄ from interface 1", "bonds_angstrom": {"Ga10": 1.898, "Zn60": 1.966, "In24": 2.155, "In29": 2.255}, "iao_charge": -0.95, "O 1s shift, eV": {"HSE06": 0.59, "r²SCAN": 0.57, "PBEsol": 0.54}, "parts_of_PBEsol's_shift_eV": {"initial_state": 0.42, "final_state": 0.12}, "change_eV": {"HSE06": 0.64, "r²SCAN": 0.63, "PBEsol": 0.62}, "parts_of_PBEsol's_change_eV": {"initial_state": 0.5, "final_state": 0.12}}, {"atom": "O140", "which": "bonded to the added H", "place": "6.9 Å into the amorphous InGaZnO₄ from interface 1", "bonds_angstrom": {"H271": 0.972, "Zn57": 2.151, "In30": 2.296, "In23": 2.399}, "iao_charge": -0.85, "O 1s shift, eV": {"HSE06": 2.01, "r²SCAN": 1.96, "PBEsol": 1.74}, "parts_of_PBEsol's_shift_eV": {"initial_state": 1.21, "final_state": 0.53}, "change_eV": {"HSE06": 2.36, "r²SCAN": 2.3, "PBEsol": 2.04}, "parts_of_PBEsol's_change_eV": {"initial_state": 1.47, "final_state": 0.57}}, {"atom": "Zn60", "which": "bonded to the added H", "place": "5.9 Å into the amorphous InGaZnO₄ from interface 2", "bonds_angstrom": {"H272": 1.631, "O263": 1.966, "O64": 1.968, "O126": 2.031}, "iao_charge": 1.49, "Zn 2p shift, eV": {"HSE06": 0.79, "r²SCAN": 0.79, "PBEsol": 0.75}, "parts_of_PBEsol's_shift_eV": {"initial_state": 1.08, "final_state": -0.33}, "change_eV": {"HSE06": 0.45, "r²SCAN": 0.45, "PBEsol": 0.5}, "parts_of_PBEsol's_change_eV": {"initial_state": 0.93, "final_state": -0.43}}, {"atom": "In23", "which": "bonded to the added H", "place": "6.3 Å into the amorphous InGaZnO₄ from interface 2", "bonds_angstrom": {"H272": 1.918, "O258": 2.055, "O127": 2.137, "O232": 2.242, "O227": 2.25, "O140": 2.399}, "iao_charge": 1.12, "In 3d shift, eV": {"HSE06": 0.91, "r²SCAN": 0.86, "PBEsol": 0.79}, "parts_of_PBEsol's_shift_eV": {"initial_state": 0.88, "final_state": -0.09}, "change_eV": {"HSE06": 0.85, "r²SCAN": 0.79, "PBEsol": 0.74}, "parts_of_PBEsol's_change_eV": {"initial_state": 0.85, "final_state": -0.11}}], "near_atoms_angstrom": {"H272": [0.44, -0.04, -0.29], "In23": [-0.21, 1.75, -0.53], "H271": [-1.81, -0.27, 0.53], "Zn60": [1.41, -1.19, -0.92], "O140": [-2.09, 0.66, 0.48], "O258": [1.29, 2.05, 0.84], "Ga13": [1.69, 0.65, 1.95], "O129": [0.73, -0.85, 2.44], "O232": [-1.14, 0.95, -2.4], "O126": [0.31, -1.64, -2.57], "O68": [-2.13, -2.23, -0.15], "O263": [1.67, -2.67, 0.35], "O238": [1.82, 0.61, -2.93], "Zn57": [-3.05, 1.2, -1.37], "O64": [3.37, -1.11, -0.96], "O245": [3.34, -0.15, 1.78], "In30": [-2.5, 1.15, 2.69], "O218": [-2.67, -0.87, 2.9], "In37": [-4.06, -1.43, -0.49], "Ga17": [4.17, 0.47, -1.32], "O243": [3.6, 2.19, -1.36]}, "PBEsol's initial-state changes of the near atoms' lines, with no hole, eV": {"In23 3d": 0.85, "Zn60 2p": 0.93, "O140 1s": 1.47, "O258 1s": 0.8, "Ga13 2p": 0.53, "O129 1s": 0.3, "O232 1s": 0.63, "O126 1s": 1.12, "O68 1s": 0.1, "O263 1s": 0.5, "O238 1s": -0.09, "Zn57 2p": 0.88, "O64 1s": 1.05, "O245 1s": 0.43, "In30 3d": 0.61, "O218 1s": 0.47, "In37 3d": 0.47, "Ga17 2p": 0.65, "O243 1s": 0.49}}], "agreement_of_the_functionals_on_the_changes": {"margin": 0.1, "all methods": {"on_each_atom's_sign": {"agree": 8, "disagree": 0}, "on_each_pair's_order": {"agree": 27, "disagree": 0, "too_close_to_tell": 1}}, "r²SCAN against HSE06": {"on_each_atom's_sign": {"agree": 8, "disagree": 0}, "on_each_pair's_order": {"agree": 27, "disagree": 0, "too_close_to_tell": 1}, "mean_difference": -0.0388, "mean_absolute_difference_as_percent_of_the_mean_size": 2.9, "mean_absolute_difference_in_changes_between_atoms_as_percent_of_their_mean_size": 3.3}, "PBEsol against HSE06": {"on_each_atom's_sign": {"agree": 8, "disagree": 0}, "on_each_pair's_order": {"agree": 27, "disagree": 0, "too_close_to_tell": 1}, "mean_difference": -0.124, "mean_absolute_difference_as_percent_of_the_mean_size": 10.3, "mean_absolute_difference_in_changes_between_atoms_as_percent_of_their_mean_size": 15.9}}, "median minutes for one hole on 32 CPUs, with each functional starting from the last one's orbitals": {"PBEsol": 6.7, "r²SCAN": 5.7, "HSE06": 58.4}, "run_times": ["single points of the ground state in VASP, in PBEsol, then r²SCAN, then HSE06, 3 runs (270 to 271 atoms): 5,239 to 6,612 s each on 32 vCPUs (AMD EPYC).", "single points with a core hole in VASP, in PBEsol, then r²SCAN, then HSE06, 21 runs (270 to 271 atoms): 2,697 to 9,107 s each on 32 vCPUs (AMD EPYC, Intel Xeon)."]}